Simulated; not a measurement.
{"formula": "Ba4Pt2Br", "space_group": "R-3m", "property": "Bader charges", "method": {"name": "r²SCAN+rVV10, with Bader's analysis of the density", "program": "our DFT code", "known_error": "In our tests on over 100 crystals, our DFT code's and VASP's mean charges of an element differed by 0.01 e in the median, and by about 0.3 e at most, in perchlorates, where our DFT code's match a calculation with all the electrons."}, "notes": ["Sites are numbered by element in the order of the structure's list, and are given only where an element's atoms differ by 0.05 e or more.", "A Bader charge is not an oxidation state: in a salt it's usually smaller, and in an alloy it also counts how the atoms share the space.", "Our own script averages the atoms' charges, and gives any maximum of the density on a bond between two like atoms of a non-metal or metalloid to those atoms.", "Electrons between the atoms, as in an electride, count as an atom's unless the density has a maximum there.", "The values leave out spin–orbit coupling."], "structure": {"cell": {"a": 4.516, "c": 46.352}, "sites": [["Ba", "6c", 0, 0, 0.1232], ["Ba", "6c", 0, 0, 0.2837], ["Pt", "6c", 0, 0, 0.4198], ["Br", "3a", 0, 0, 0]], "relaxed_in": "r²SCAN+rVV10", "starting_structure": "a calculated one from the Alexandria database"}, "values": {"mean_charges_e": {"Ba": 1.06, "Pt": -1.7, "Br": -0.86}, "charges_of_unlike_sites_e": {"Ba1": 0.85, "Ba2": 1.28}, "mean_basin_volumes_Å3": {"Ba": 36.7, "Pt": 41.9, "Br": 42.3}}, "ground_state": {"method": "r²SCAN+rVV10", "program": "our DFT code", "energy_above_hull_meV_per_atom": 0, "magnetic_order": "none"}, "run_times": {"this_property": ["Our DFT code, r²SCAN+rVV10 single point with Bader charges (7 atoms, 432 k-points): 34 s on 4 vCPUs (Intel Xeon)."]}}